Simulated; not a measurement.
{"formula": "CaAuGa", "space_group": "Pnma", "property": "surface energy and work function", "of": {"face": "(1 0 0)", "terminations": ["Ga, with Au at 0.18 Å beneath it as cut", "Ca, with Ca at 0.09 Å beneath it as cut"]}, "method": {"name": "r²SCAN on a slab", "program": "dft", "known_error": "In our r²SCAN tests, work functions were 0.2 eV too low on average and up to 0.7 (37 faces of 16 crystals), and five elements' mean surface energies within 21% of measurement; compounds' are untested."}, "notes": ["The surface stress is rough: in our test on one face of a metal, it went from 0.8 to 1.9 N/m with the mesh and the thickness.", "The cut breaks 17.2 Ca–Au (3.08 to 3.39 Å), 17.2 Ca–Ga (3.14 to 3.35 Å), 5.7 Au–Ga (2.81 Å) and 5.7 Ca–Ca (3.73 Å) bonds per nm², for the two new faces together.", "The slab's two sides differ, so its energy and stress are their means, and any pair of numbers is in the order of the terminations.", "The slab is bare and stoichiometric. A learned potential (PET-OMat) chose its cut and starting positions, from which r²SCAN relaxed it, with its middle held. A reconstruction may have been missed, and no other thickness was tried.", "The values leave out spin–orbit coupling.", "The remaining notes are on the crystal's structure and ground state.", "A real form can lie above another if it is made at high pressure or temperature. DFT can also misrank two forms, as r²SCAN puts rutile above anatase, and hcp Co above bcc."], "caution": "The crystal's structure or ground state is in some doubt; see the notes after the results.", "structure": {"cell": {"a": 7.298, "b": 4.548, "c": 7.666}, "sites": [["Ca", "4c", 0.0062, 0.25, 0.1994], ["Au", "4c", 0.2956, 0.25, 0.907], ["Ga", "4c", 0.1802, 0.25, 0.5802]], "relaxed_in": "r²SCAN", "starting_structure": "a measured one from the Crystallography Open Database", "slab": {"atoms": 24, "thickness_A": 14.6, "surface_cell": {"a": 4.55, "b": 7.67, "gamma": 90.0}}}, "values": {"mean_surface_energy_J_per_m2": 1.01, "work_function_eV": [4.28, 2.63], "mean_tensile_surface_stress_averaged_over_directions_N_per_m": 0.2, "outer_atoms_move_out_from_slab_middle_A": [{"Ga": -0.14}, {"Ca": -0.17}]}, "ground_state": {"method": "r²SCAN", "program": "dft", "energy_above_hull_meV_per_atom": 7, "magnetic_order": "none"}, "notes_on_the_results": {"notes": ["Another cut of this face gives 1.02 J/m², as the mean of its two sides.", "Another cut of this face gives 1.03 J/m².", "The remaining notes are on the crystal's structure and ground state.", "The crystal lies 7 meV per atom above another structure of this formula, one built by analogy with a form of AcAuGa, in space group Imm2."]}, "run_times": {"this_property": ["The learned potential PET-OMat, first guess at the structure, which DFT may not use (12 atoms): 15 s on 4 vCPUs (Intel Xeon).", "The learned potential PET-OMat, screening and relaxations of candidate slabs, 3 runs (at most 112 atoms): from 40 s (1 face) to 3.6 min (14 faces) on 16 vCPUs, summing to 5.5 min.", "r²SCAN relaxation in a fixed cell, 2 runs (24 atoms, cell with vacuum, 4 steps): 2.0 min (32 k-points) and 2.2 min (40 k-points) on 4 vCPUs.", "r²SCAN relaxation in a fixed cell, 3 runs (cell with vacuum): from 31 s (24 atoms, 40 k-points, 4 steps) to 3.0 min (48 atoms, 24 k-points, 5 steps) on 16 vCPUs (AMD EPYC), summing to 4.4 min.", "r²SCAN single point, 2 runs: 1.7 min (24 atoms, 72 k-points, cell with vacuum) and 2.2 min (12 atoms, 936 k-points) on 4 vCPUs (Intel Xeon).", "r²SCAN single point, 6 runs: from 15 s (12 atoms, 864 k-points) to 3.4 min (48 atoms, 48 k-points, cell with vacuum) on 16 vCPUs (AMD EPYC), summing to 7.0 min.", "r²SCAN single point (24 atoms, 96 k-points, cell with vacuum): 5 s on one H100 GPU.", "Together these used 5.1 vCPU-hours and 5 s of an H100.", "These runs were for 5 cuts of its faces together."]}}